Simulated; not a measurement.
{"formula": "Mn3(BO3)2", "space_group": "Pnnm", "property": "thermal expansion", "method": {"name": "the quasi-harmonic approximation to first order (Grüneisen's relation), by finite displacements in r²SCAN+U", "program": "The DFT code for the forces and stresses, with our own scripts for the phonons and their sums", "known_error": "In our test of r²SCAN on 31 insulators without moments, mostly simple and all bonded in three dimensions, the mean coefficient near 300 K was typically 9% from the measured one, and nine in ten were within 20%, while the seven whose axes were compared, all uniaxial, were typically 1 × 10⁻⁶/K off along an axis and 4 at worst, which a crystal that expands more may exceed."}, "notes": ["The phonons are frozen waves at 2 special wavevectors, in supercells of up to 44 atoms, with the crystal pulled and pushed by up to 0.8%.", "The modes and the stiffness are kept as at 0 K, so above 300 K a real crystal's coefficient usually rises further than these do.", "The full quasi-harmonic approximation, which lets the crystal soften as it swells and here, as a simplification, takes each frequency as a straight line in the strain, tends to overshoot in insulators.", "The listed modes are at the volume of 0 K, and their Grüneisen parameters are for pressure from all sides. A single mode's is less sure than a group's, above all at a low frequency.", "Left out are defects, melting and other changes of phase, and any anharmonicity beyond the modes' shift with strain.", "The spins are held in their order of 0 K at every temperature, so the change of volume as that order is lost, as in Invar, is left out too, as is their heat capacity.", "Heat's excitation of an ion's low-lying d or f levels isn't calculated, so where such levels are unequally filled the axes can be far off.", "A mean coefficient is over the directions, and at one temperature unless a range is named. The bulk moduli are Reuss's bound. Those at 0 and 300 K are the static lattice's at those temperatures' volumes, so they have only the softening that comes from swelling. The modes are grouped by frequency, and their Grüneisen parameters are weighted by heat capacity. Those, the thermal pressures and any compliances are at the volume of 0 K with zero-point motion, and the mean coefficient is the thermal pressure over three times the modulus there.", "Wavevectors q are in the reciprocal axes of the conventional cell.", "The remaining notes are on the crystal's structure and ground state.", "A non-collinear magnetic order, of which none was calculated, may be lower.", "In our tests on oxides of divalent Mn or Ni, the gap in r²SCAN with a U was mostly too narrow, by up to 1.8 eV.", "r²SCAN+U can choose the wrong magnetic order, or give one to a crystal that really has none."], "caution": "The crystal's structure or ground state is in some doubt; see the notes after the results.", "values": {"mean_linear_expansion_at_300_K_1e-6_per_K": 8.9, "expansion_by_axis_at_300_K_1e-6_per_K": {"a": 8.3, "b": 13.1, "c": 5.4}, "thermal_pressure_by_axis_at_300_K_MPa_per_K": {"a": 3.8, "b": 3.7, "c": 2.8}, "compliances_at_0_K_per_TPa": {"S11": 5.49, "S22": 6.69, "S33": 5.79, "S12": -2.13, "S13": -1.63, "S23": -1.31}, "mean_linear_expansion_by_temperature_1e-6_per_K": {"100 K": 4.0, "200 K": 7.6, "300 K": 8.9, "400 K": 9.6, "500 K": 10.0, "700 K": 10.5, "1000 K": 10.7, "1300 K": 10.9}, "mean_linear_expansion_from_300_to_1000_K_1e-6_per_K": 10.2, "fully_quasi_harmonic_expansion_at_300_K_1e-6_per_K": 9.3, "mean_gruneisen_parameter_at_300_K": 1.28, "mean_frequency_by_third_of_the_modes_cm-1": {"lowest": 156, "middle": 340, "highest": 910}, "gruneisen_parameter_by_third_of_the_modes": {"lowest": 1.3, "middle": 1.6, "highest": 0.3}, "part_of_mean_expansion_by_third_of_the_modes_1e-6_per_K": {"lowest": 4.3, "middle": 4.3, "highest": 0.3}, "thermal_pressure_at_300_K_MPa_per_K": 3.4, "zero_point_swelling_percent_of_volume": 0.79, "volume_at_300_K_Å3_per_atom": 10.6, "density_at_300_K_g_per_cm3": 4.02, "static_bulk_modulus_GPa": 132, "bulk_modulus_at_0_K_GPa": 128, "bulk_modulus_at_300_K_GPa": 125, "heat_capacity_at_constant_pressure_at_300_K_J_per_K_mol_atoms": 17.2, "specific_heat_at_300_K_J_per_g_K": 0.67, "calculated_wavevectors": [{"at": "q = (0, 0, 1/2)", "percent_of_zone": 50.0, "modes_as_cm-1_and_gruneisen_parameter": [[55, 1.5], [57, 1.6], [69, 0.8], [71, 0.9], [105, 0.4], [107, 0.6], [146, 0.7], [148, 0.8], [152, 0.7], [152, 0.9], [162, 0.8], [164, 0.7], [165, 2.0], [169, 1.7], [188, 1.06], [188, 1.03], [200, 2.46], [203, 2.34], [206, 3.68], [207, 3.63], [229, 1.2], [230, 1.19], [253, 1.28], [254, 1.24], [254, 1.25], [255, 1.26], [287, 1.82], [287, 1.77], [287, 1.87], [288, 1.78], [297, 1.84], [300, 1.75], [326, 2.81], [326, 2.72], [339, 1.23], [341, 1.24], [357, 1.56], [358, 1.55], [361, 1.28], [361, 1.28], [415, 1.75], [415, 1.75], [551, 0.28], [551, 0.28], [570, 0.38], [570, 0.38], [614, 0.31], [614, 0.31], [644, 0.52], [644, 0.52], [682, -0.21], [682, -0.21], [759, -0.1], [759, -0.1], [892, 0.43], [892, 0.43], [908, 0.44], [908, 0.44], [1156, 0.48], [1156, 0.48], [1245, 0.56], [1246, 0.56], [1256, 0.56], [1256, 0.56], [1277, 0.45], [1279, 0.45]]}, {"at": "q = (1/2, 0, 1/2)", "percent_of_zone": 50.0, "modes_as_cm-1_and_gruneisen_parameter": [[86, -0.9], [86, -0.9], [109, 0.5], [109, 0.5], [134, 0.6], [134, 0.6], [144, 2.5], [144, 2.5], [158, 1.2], [158, 1.2], [164, 1.7], [164, 1.7], [168, 1.4], [168, 1.4], [175, 2.27], [175, 2.27], [196, 0.7], [196, 0.7], [205, 2.16], [205, 2.16], [216, 1.25], [216, 1.25], [220, 1.69], [220, 1.69], [254, 1.85], [254, 1.85], [257, 1.84], [257, 1.84], [307, 1.77], [307, 1.77], [327, 1.65], [327, 1.65], [329, 1.72], [329, 1.72], [339, 2.37], [339, 2.37], [357, 1.74], [357, 1.74], [376, 1.12], [376, 1.12], [402, 1.73], [402, 1.73], [563, 0.33], [563, 0.33], [572, 0.36], [572, 0.36], [610, 0.35], [610, 0.35], [622, 0.52], [622, 0.52], [683, -0.2], [683, -0.2], [757, -0.11], [757, -0.11], [895, 0.43], [895, 0.43], [908, 0.43], [908, 0.43], [1172, 0.48], [1172, 0.48], [1191, 0.47], [1191, 0.47], [1259, 0.54], [1259, 0.54], [1356, 0.51], [1356, 0.51]]}]}, "measured": ["Measured: density 4.09 g/cm³ (jimboite, calculated from X-ray cell).", "Measured: density 3.98 g/cm³ (jimboite).", "Measured: volume 10.35 Å³/atom (diffraction).", "Measured: volume 10.44 Å³/atom (diffraction)."], "structure": {"cell": {"a": 4.657, "b": 5.686, "c": 8.696}, "sites": [["Mn", "2a", 0, 0, 0], ["Mn", "4f", 0, 0.5, 0.1882], ["B", "4g", 0.4606, 0.2573, 0], ["O", "4g", 0.2541, 0.682, 0], ["O", "8h", 0.1894, 0.7128, 0.3648]], "relaxed_in": "r²SCAN+U (U = 1.7 eV on Mn)", "starting_structure": "a measured one from the Crystallography Open Database"}, "ground_state": {"method": "r²SCAN+U", "program": "dft", "energy_above_hull_meV_per_atom": 0, "magnetic_order": "antiferromagnetic", "kind_of_order_is_decided_in_this_method": false}, "notes_on_the_results": {"notes": ["As a check, a set that samples the zone more coarsely (one special wavevector, in a supercell of 44 atoms) gives a mean coefficient of 9.1 × 10⁻⁶/K and a mean Grüneisen parameter of 1.30, both at 300 K. Along an axis the two sets' coefficients differ by up to 1.0 × 10⁻⁶/K. Both sets were chosen by the learned potential PET-OMat, which gives 16.1 × 10⁻⁶/K for the mean coefficient at 300 K, on a structure that the potential relaxed and DFT didn't.", "In the coarser set of wavevectors, the Grüneisen parameters of the groups of modes differ by up to 0.07, and their mean frequencies by up to 2%.", "Modes with a negative Grüneisen parameter cancel 2% of what the rest adds to the mean coefficient. In the coarser set that share is 0%.", "In DFT the crystal has no imaginary mode at the wavevectors that were calculated for these numbers, near the volume that zero-point motion gives it. It is stable throughout the zone in the learned potential PET-OMat, on a structure that the potential relaxed and DFT didn't.", "A separate calculation of its harmonic spectrum, by frozen waves, found no imaginary mode at its own wavevectors.", "The remaining notes are on the crystal's structure and ground state.", "The magnetic order is undecided, since the lowest states are too close to rank with confidence.", "The gap depends on the order: in r²SCAN+U and on the same k-points, another state, with a net moment of 5.0 μB per formula unit, has a gap that is 0.18 eV narrower."]}, "run_times": {"this_property": ["The learned potential PET-OMat, relaxation, and quasi-harmonic phonons in supercells (22-atom unit cell): 7.2 min on 4 vCPUs (AMD EPYC).", "r²SCAN+U single point, 262 runs (spin-polarised): from 15 s (22 atoms, 108 k-points) to 71 s (44 atoms, 36 k-points) on 16 vCPUs (AMD EPYC), summing to 2.8 h.", "Together these used 44 vCPU-hours."]}}